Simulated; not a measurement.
{"material": "amorphous SiO₂/largely crystalline HfO₂ with an oxide layer of 50% Ba and 50% Sc", "family": "dipole layers between amorphous silica and largely crystalline hafnia", "design": {"dopant": "Sc", "codopant": "Ba", "share": 50}, "added_cations_1e14_per_cm2": {"Ba": 3.63, "Sc": 3.63}, "method": "Learned potentials made this structure. NEP89 quenched the two films, and PET-MAD relaxed them, and then, with every mass set to 25 u, melted the middle of the stack at 5000 K, held it at 3200 K for 4.5 ps, cooled it to 1400 K in 9 ps and then to 100 K, and relaxed it. r²SCAN at 500 eV (PAW, Γ point, dipole correction) then relaxed it for up to 12 steps, towards 0.12 eV/Å. Atoms tagged 0 stayed where the potentials put them, and those tagged 2 moved as one body. The undoped stacks' and crystalline oxides' values were calculated beforehand in the DFT code, with the same PAW files. A threshold shift is the vacuum step of a blank, which is the same stack with a layer of HfO₂, less this stack's.", "check_against_measurements": "This method missed its check: for six elements, differences between mean shifts were 0.32 V off, where 0.25 was allowed and predicting no change gives 0.44. That supports a large change's direction, and not its size. The other quantities are unchecked. No measured shift was compared for Ba. Measured with Sc alone, in other stacks: −0.05 V for a whole film of its oxide, with fixed charge taken out (Adachi et al., ECS Transactions 11(4), 157, 2007).", "limits": "There is no silicon channel, gate metal or fixed charge, and the layer was put at the interface by hand. The potentials have no explicit long-range electrostatics. PET-MAD's energies favour large dipoles more than r²SCAN's do, so it probably exaggerates differences between layers. The slab's free faces can set its gap. The melt's height is fixed by an assumed volume for each oxide, which the added thickness mostly repeats.", "note": "This is one small glass. Its step scatters from glass to glass by 0.6 to 1.2 V, depending on the layer, so only the mean of many is a prediction. A state's shares are as the DFT code divides it among the atoms, and another division would give other shares.", "zero_of_the_shifts": "The blank only adds HfO₂ to HfO₂, which should shift nothing, yet its vacuum step lies 0.26 ± 0.05 V from that of the stack with no layer, for an unknown cause. So the zero of these shifts is unsure by about that much, and those from the blank were mostly more negative than the measured ones.", "threshold_shift_of_all_cells_V": {"mean": -0.88, "standard_error": 0.081, "cells": 128, "mean_from_the_stack_with_no_layer": -0.615}, "r2SCAN": {"vacuum_step_hafnia_less_silica_eV": -1.325, "slab_gap_eV": 4.125, "highest_filled_state_shares": {"Si": 0.04, "O": 0.93, "Hf": 0.0, "Sc": 0.0, "Ba": 0.03}, "lowest_empty_state_shares": {"Si": 0.0, "O": 0.4, "Hf": 0.6, "Sc": 0.0, "Ba": 0.0}, "threshold_shift_V": -0.528, "largest_force_left_eV_per_angstrom": 0.088, "dopants": {"Ba": {"effective_coordination_number": 4.98, "oxygen_bond_angstrom": 2.711, "share_of_its_oxygens_on_Si": 0.75, "share_of_its_oxygens_on_Hf": 0.25}, "Sc": {"effective_coordination_number": 5.21, "oxygen_bond_angstrom": 2.087, "share_of_its_oxygens_on_Si": 0.5, "share_of_its_oxygens_on_Hf": 0.56}}, "Si_O_Si_bridges": 42, "oxygens_on_one_Si": 12, "O_O_bonds": 0}, "structure_from_the_learned_potentials": {"cell_angstrom": [10.5, 10.5, 29.0], "elements": "Si Si Si O O O O O Si O O O O O O O O O Si O Si O O O Si O O O O O Si O Si O O Si Si O Si Si Si O O O Si O O O Si O O Si O Si Si O O O O O O O O Si O O O Si Si O Si Si Hf O O Hf Hf O Hf O O O O O O Hf O Hf O Hf Hf O O Hf Hf O O O O Hf O O Hf O O O O Hf Hf Hf O Hf O O O O O Hf O O O O O Hf O Hf Hf O Hf O O O Hf O Hf O O O O O Hf O O O Sc Sc O O Ba O O O Ba Sc O Sc O O Ba O O Ba", "tags": "101000110010010110110100101010110101100011110110011011010001100101011000122122212221121222221212122211121121112211112121112121221111222221211121111111111111111111", "positions_angstrom": [[6.484, 9.329, 10.565], [5.356, 6.507, 5.819], [5.497, 1.542, 9.174], [4.18, 5.397, 5.658], [1.628, 4.806, 5.586], [1.114, 8.47, 7.753], [7.654, 2.831, 14.124], [8.477, 5.076, 15.339], [8.049, 5.33, 6.031], [6.78, 2.412, 8.484], [2.538, 3.195, 11.856], [6.089, 2.103, 5.967], [2.906, 4.525, 7.882], [4.464, 2.011, 10.433], [0.042, 10.028, 5.954], [8.211, 3.41, 11.448], [6.906, 6.723, 12.024], [6.75, 5.894, 5.226], [3.302, 5.485, 9.152], [8.174, 9.428, 10.814], [1.043, 8.726, 6.161], [5.75, 8.222, 9.598], [2.514, 9.02, 5.601], [9.442, 9.755, 8.287], [0.345, 1.845, 9.402], [4.476, 9.098, 7.505], [5.982, 9.173, 12.1], [7.927, 3.803, 6.539], [2.438, 0.452, 11.716], [8.487, 1.21, 6.736], [9.405, 4.013, 10.672], [1.92, 1.878, 9.687], [0.017, 8.71, 8.911], [0.113, 4.546, 11.735], [3.513, 2.834, 5.945], [2.888, 1.859, 10.952], [9.136, 0.082, 11.544], [0.571, 7.324, 5.5], [4.574, 1.642, 6.318], [4.758, 7.742, 8.339], [7.221, 4.054, 15.093], [9.898, 0.996, 10.434], [6.18, 0.254, 9.854], [9.425, 1.065, 15.17], [0.358, 5.767, 5.939], [10.232, 3.304, 9.481], [0.948, 9.152, 10.193], [5.62, 6.753, 7.401], [9.351, 6.058, 8.465], [2.087, 5.39, 10.285], [8.844, 5.274, 9.778], [4.083, 9.208, 5.924], [4.67, 5.12, 9.821], [1.78, 4.698, 11.718], [9.804, 0.37, 7.158], [9.703, 7.408, 9.312], [4.896, 7.964, 5.2], [0.142, 5.61, 7.56], [4.504, 1.344, 7.923], [8.264, 0.797, 12.681], [2.135, 5.514, 13.066], [0.369, 1.413, 7.863], [4.37, 0.25, 5.5], [6.293, 7.809, 13.041], [9.456, 5.36, 5.204], [2.056, 8.471, 12.644], [3.315, 7.041, 8.505], [1.426, 9.604, 11.723], [8.114, 1.278, 14.237], [8.207, 6.273, 7.351], [3.06, 4.377, 6.259], [7.349, 2.369, 6.947], [6.148, 7.657, 18.477], [9.851, 5.218, 23.744], [6.354, 8.025, 23.799], [7.94, 10.259, 19.601], [1.104, 9.176, 23.368], [9.853, 10.468, 23.745], [8.102, 3.926, 23.373], [6.5, 3.4, 16.414], [1.103, 7.706, 21.978], [1.101, 5.182, 21.786], [2.851, 5.219, 23.74], [6.326, 3.92, 19.791], [8.264, 1.125, 18.011], [2.853, 1.343, 22.27], [1.002, 1.125, 18.188], [8.105, 9.175, 23.373], [6.35, 2.776, 23.8], [6.352, 1.339, 22.275], [1.102, 3.926, 23.368], [8.1, 2.455, 21.986], [2.802, 3.712, 19.796], [2.853, 6.593, 22.27], [8.153, 5.097, 19.662], [4.611, 10.432, 21.787], [9.666, 9.163, 19.522], [2.854, 8.029, 23.795], [4.608, 5.183, 21.788], [4.603, 3.926, 23.37], [9.941, 3.875, 20.057], [2.803, 6.266, 20.177], [0.979, 10.296, 19.643], [8.103, 7.706, 21.984], [4.341, 8.86, 18.296], [1.108, 6.295, 17.908], [8.102, 5.179, 21.79], [2.836, 7.497, 17.437], [10.075, 7.601, 18.309], [2.822, 2.358, 18.113], [4.605, 7.707, 21.982], [9.85, 1.34, 22.273], [2.848, 2.316, 16.189], [9.952, 6.389, 20.08], [7.016, 0.381, 15.084], [6.334, 6.374, 20.092], [8.102, 10.43, 21.79], [6.381, 2.633, 18.274], [6.352, 5.216, 23.747], [9.802, 1.103, 20.16], [2.832, 8.501, 15.754], [1.476, 8.731, 18.498], [1.101, 10.432, 21.786], [9.882, 2.48, 18.626], [9.856, 8.028, 23.796], [4.739, 10.366, 19.623], [4.606, 9.176, 23.371], [1.1, 2.455, 21.979], [1.176, 5.018, 19.632], [4.722, 1.192, 18.062], [6.394, 1.176, 20.032], [8.194, 6.599, 18.216], [6.354, 6.59, 22.274], [4.603, 2.457, 21.981], [9.852, 6.591, 22.272], [6.353, 10.466, 23.749], [2.854, 10.469, 23.738], [7.285, 9.277, 17.813], [2.851, 2.779, 23.794], [4.437, 6.321, 18.173], [4.455, 4.97, 19.696], [2.868, 0.725, 20.006], [9.853, 2.778, 23.797], [9.44, 8.313, 16.509], [7.961, 6.974, 15.826], [8.461, 10.222, 16.39], [10.384, 9.853, 12.332], [3.115, 5.923, 15.849], [9.356, 7.083, 12.1], [0.991, 3.625, 17.971], [7.524, 7.996, 14.144], [5.932, 4.863, 14.527], [4.382, 0.089, 15.571], [2.987, 7.266, 14.062], [8.272, 3.665, 18.223], [4.929, 5.211, 16.314], [6.15, 6.884, 16.544], [6.308, 9.087, 20.062], [1.188, 4.032, 15.32], [4.855, 7.538, 13.736], [4.534, 3.76, 17.966], [5.895, 4.364, 11.799]]}, "structure_after_r2SCAN": {"cell_angstrom": [10.5, 10.5, 29.0], "elements": "Si Si Si O O O O O Si O O O O O O O O O Si O Si O O O Si O O O O O Si O Si O O Si Si O Si Si Si O O O Si O O O Si O O Si O Si Si O O O O O O O O Si O O O Si Si O Si Si Hf O O Hf Hf O Hf O O O O O O Hf O Hf O Hf Hf O O Hf Hf O O O O Hf O O Hf O O O O Hf Hf Hf O Hf O O O O O Hf O O O O O Hf O Hf Hf O Hf O O O Hf O Hf O O O O O Hf O O O Sc Sc O O Ba O O O Ba Sc O Sc O O Ba O O Ba", "tags": "101000110010010110110100101010110101100011110110011011010001100101011000122122212221121222221212122211121121112211112121112121221111222221211121111111111111111111", "positions_angstrom": [[6.506, 9.32, 10.498], [5.356, 6.507, 5.819], [5.511, 1.522, 9.158], [4.18, 5.397, 5.658], [1.628, 4.806, 5.586], [1.114, 8.47, 7.753], [7.28, 2.762, 13.754], [8.126, 4.947, 14.954], [8.049, 5.33, 6.031], [6.78, 2.412, 8.484], [2.445, 3.146, 11.714], [6.089, 2.103, 5.967], [2.906, 4.525, 7.882], [4.496, 1.952, 10.448], [0.042, 10.028, 5.954], [8.38, 3.271, 11.366], [6.934, 6.854, 12.193], [6.75, 5.894, 5.226], [3.295, 5.496, 9.121], [8.192, 9.354, 10.719], [1.043, 8.726, 6.161], [5.751, 8.182, 9.594], [2.514, 9.02, 5.601], [9.442, 9.755, 8.287], [0.426, 1.806, 9.397], [4.476, 9.098, 7.505], [5.957, 9.279, 12.016], [7.927, 3.803, 6.539], [2.455, 0.426, 11.803], [8.487, 1.21, 6.736], [9.531, 4.002, 10.654], [1.999, 1.591, 9.637], [0.017, 8.71, 8.911], [0.121, 4.657, 11.755], [3.513, 2.834, 5.945], [2.914, 1.785, 10.925], [9.078, 0.091, 11.418], [0.571, 7.324, 5.5], [4.574, 1.642, 6.318], [4.758, 7.742, 8.339], [6.842, 3.962, 14.732], [9.863, 1.001, 10.332], [6.228, 0.217, 9.739], [8.975, 0.912, 14.936], [0.358, 5.767, 5.939], [10.56, 3.34, 9.59], [0.934, 9.186, 10.181], [5.62, 6.753, 7.401], [9.351, 6.058, 8.465], [2.069, 5.412, 10.214], [8.862, 5.183, 9.721], [4.083, 9.208, 5.924], [4.663, 5.128, 9.778], [1.788, 4.687, 11.62], [9.804, 0.37, 7.158], [9.721, 7.391, 9.328], [4.896, 7.964, 5.2], [0.142, 5.61, 7.56], [4.504, 1.344, 7.923], [8.057, 0.756, 12.428], [2.205, 5.465, 12.944], [0.369, 1.413, 7.863], [4.37, 0.25, 5.5], [6.212, 8.005, 13.066], [9.456, 5.36, 5.204], [1.905, 8.432, 12.604], [3.315, 7.041, 8.505], [1.37, 9.628, 11.715], [7.724, 1.222, 13.956], [8.207, 6.273, 7.351], [3.06, 4.377, 6.259], [7.349, 2.369, 6.947], [5.746, 7.384, 18.118], [9.473, 4.939, 23.295], [5.976, 7.746, 23.35], [7.579, 9.987, 19.135], [0.726, 8.897, 22.919], [9.475, 10.189, 23.296], [7.724, 3.646, 22.924], [6.111, 3.299, 16.032], [0.725, 7.427, 21.528], [0.723, 4.903, 21.337], [2.474, 4.939, 23.29], [5.958, 3.627, 19.327], [7.807, 0.827, 17.561], [2.475, 1.063, 21.82], [0.627, 0.812, 17.719], [7.727, 8.896, 22.923], [5.972, 2.496, 23.351], [5.974, 1.06, 21.826], [0.724, 3.647, 22.918], [7.722, 2.175, 21.537], [2.406, 3.401, 19.365], [2.476, 6.313, 21.82], [7.794, 4.787, 19.214], [4.233, 10.152, 21.338], [9.299, 8.896, 19.142], [2.476, 7.749, 23.346], [4.23, 4.903, 21.339], [4.225, 3.647, 22.921], [9.555, 3.564, 19.573], [2.42, 5.977, 19.716], [0.596, 10.039, 19.218], [7.725, 7.426, 21.534], [3.962, 8.52, 18.015], [0.742, 5.989, 17.497], [7.724, 4.9, 21.34], [2.492, 7.215, 17.158], [9.76, 7.338, 17.955], [2.428, 2.06, 17.658], [4.227, 7.427, 21.532], [9.472, 1.061, 21.823], [2.455, 2.113, 15.735], [9.582, 6.085, 19.668], [6.533, 0.367, 14.679], [6.009, 6.086, 19.673], [7.724, 10.151, 21.341], [6.015, 2.324, 17.82], [5.974, 4.937, 23.297], [9.417, 0.843, 19.693], [2.517, 8.324, 15.546], [1.123, 8.422, 18.201], [0.723, 10.152, 21.336], [9.486, 2.165, 18.12], [9.478, 7.748, 23.346], [4.357, 10.114, 19.188], [4.228, 8.897, 22.921], [0.722, 2.176, 21.529], [0.787, 4.703, 19.193], [4.337, 0.874, 17.579], [6.005, 0.912, 19.587], [7.896, 6.288, 17.778], [5.976, 6.31, 21.824], [4.225, 2.177, 21.531], [9.474, 6.312, 21.822], [5.975, 10.187, 23.299], [2.476, 10.189, 23.289], [6.985, 8.894, 17.364], [2.473, 2.499, 23.344], [4.11, 5.999, 17.813], [4.069, 4.629, 19.281], [2.49, 0.474, 19.564], [9.475, 2.498, 23.348], [9.233, 8.027, 16.145], [7.656, 6.755, 15.675], [7.967, 9.821, 15.807], [10.326, 9.942, 12.284], [2.799, 5.755, 15.566], [9.396, 7.2, 12.193], [0.617, 3.326, 17.522], [7.348, 8.293, 14.261], [5.555, 4.752, 14.138], [3.91, -0.016, 14.915], [2.904, 7.162, 13.923], [7.891, 3.366, 17.765], [4.573, 4.932, 15.988], [5.79, 6.597, 16.197], [5.958, 8.844, 19.626], [0.864, 3.949, 14.97], [4.74, 7.79, 13.689], [4.135, 3.433, 17.551], [6.139, 4.448, 11.537]]}, "run_times": ["melt and quench of 2 cells with the learned potential PET-MAD, 64 runs (162 atoms): 1,989 to 7,762 s each on 4 vCPUs (AMD EPYC, Intel Xeon).", "r²SCAN relaxation, 128 runs (162 atoms): 109 to 644 s each on 16 vCPUs (AMD EPYC, Intel Xeon).", "HSE06 single point, 4 runs (162 atoms): 524 to 730 s each on 16 vCPUs (AMD EPYC)."]}